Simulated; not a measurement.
{"formula": "YOF", "space_group": "F-43m", "property": "Seebeck coefficient against doping and temperature", "of": {"carriers": "holes"}, "method": {"name": "Boltzmann equation at a constant relaxation time, on HSE06's bands with spin–orbit coupling, as our own script fitted them to its levels and r²SCAN's", "program": "The DFT code and BoltzTraP2 26.3.1", "known_error": "In our only tests with gaps over 1 eV in r²SCAN, on three oxides and TiCoSb, whose gaps reach 2.2 eV, it fell short of all 14 measured coefficients, typically by a third."}, "notes": ["BoltzTraP2 interpolated the bands from 184 k-points that symmetry leaves distinct, and misses further points near the edges by about 1 meV.", "Each mass is that of one parabolic band with as many holes and the same conductivity or Seebeck coefficient.", "While one sign of carrier conducts, the coefficient depends on how the relaxation time changes with energy, and not on its length. The second set of values has scattering in proportion to the density of states, which in doped crystals missed measurements by more, nearly always falling short, and sometimes had the wrong sign.", "Doping only moves the Fermi level in the static crystal's bands, which is crude at 10²¹ per cm³. Phonon drag and polarons are left out, and whether the crystal can be so doped or so heated isn't calculated.", "The remaining notes are on the crystal's structure and ground state.", "The gap in r²SCAN is typically 20 to 30% too narrow, by our tests."], "caution": "Some of these results are doubtful; see the notes after them.", "values": {"net_doping_per_cm3": [1e+18, 1e+19, 1e+20, 1e+21], "seebeck_coefficient_microvolt_per_K": {"300 K": [874, 676, 478, 287], "600 K": [959, 760, 562, 365], "900 K": [990, 792, 593, 395]}, "seebeck_coefficient_with_scattering_by_density_of_states_microvolt_per_K": {"300 K": [777, 578, 382, 204], "600 K": [912, 714, 516, 322], "900 K": [969, 771, 573, 376]}, "conductivity_over_relaxation_time_1e18_per_ohm_m_s": {"300 K": [0.0069, 0.069, 0.69, 6.7], "600 K": [0.0063, 0.063, 0.63, 6.2], "900 K": [0.0058, 0.058, 0.58, 5.8]}, "fermi_level_below_the_valence_band_top_eV": {"300 K": [-0.19, -0.13, -0.07, -0.01], "600 K": [-0.45, -0.33, -0.21, -0.09], "900 K": [-0.72, -0.54, -0.36, -0.18]}, "conductivity_mass_in_electron_masses": {"300 K": [4.1, 4.1, 4.1, 4.2], "600 K": [4.5, 4.5, 4.5, 4.5], "900 K": [4.9, 4.9, 4.9, 4.9]}, "seebeck_mass_in_electron_masses": {"300 K": [19, 19, 19, 20], "600 K": [18, 18, 18, 18], "900 K": [16, 16, 16, 15]}, "highest_power_factor_over_relaxation_time_1e10_W_per_m_K2_s": {"300 K": 55, "600 K": 83, "900 K": 90}, "doping_at_that_power_factor_per_cm3": {"300 K": 1e+21, "600 K": 1e+21, "900 K": 1e+21}, "seebeck_coefficient_at_that_power_factor_microvolt_per_K": {"300 K": 287, "600 K": 365, "900 K": 395}, "gap_of_these_bands_eV": 7.52}, "structure": {"cell": {"a": 5.382}, "sites": [["Y", "4a", 0, 0, 0], ["O", "4c", 0.25, 0.25, 0.25], ["F", "4d", 0.75, 0.75, 0.75]], "relaxed_in": "r²SCAN", "starting_structure": "a calculated one from the Materials Project"}, "ground_state": {"method": "r²SCAN", "program": "dft", "energy_above_hull_meV_per_atom": 47, "magnetic_order": "none"}, "notes_on_the_results": {"notes": ["The bands are r²SCAN's, corrected by a fit to HSE06's own levels at 58 k-points. Near the edges the fit misses a point that is left out of it by about 1 meV, on average.", "The bands have a gap of 7.52 eV, against a gap of 6.29 eV in r²SCAN with spin–orbit coupling.", "Within 0.3 eV of their top, the valence bands have maxima at a point near k = (1, 0.17, 0.15) (12 valleys, in one spin–orbit branch), at W (one valley, in one spin–orbit branch, 0.03 eV lower), at X (3 valleys, 0.06 eV lower) and at X (3 valleys, 0.29 eV lower). Here k is in the reciprocal axes of the conventional cell. Valleys with a barrier of under 15 meV between them count as one. Where the coupling parts the spins, a valley that is named for a point may lie beside it.", "The highest power factor is sought among the dopings of 10¹⁷ to 10²¹ per cm³ that give the coefficient the carriers' own sign, and leave the Fermi level within 0.5 eV of the gap. At 300, 600 and 900 K it is still rising at one of those limits.", "The remaining notes are on the crystal's structure and ground state.", "The crystal lies 47 meV per atom above another structure of this formula, a measured one (COD 2106385) in space group R-3m."]}, "run_times": {"this_property": ["r²SCAN+SOC single point with band energies, 4 runs (3 atoms, 6×6×6 k-mesh): from 5 s (bands at 10 k-points) to 13 s (bands at 171 k-points) on 4 vCPUs, summing to 31 s.", "Gaussian-process model of a hybrid's correction to the bands, 3 runs: 2 s each on 4 vCPUs (Intel Xeon), summing to 6 s.", "HSE06+SOC single point with band energies, 2 runs (3 atoms, 5×5×5 k-mesh, light settings): 16 s (bands at 28 k-points) and 19 s (bands at 20 k-points) on 16 vCPUs (AMD EPYC).", "BoltzTraP2, band interpolation and Boltzmann transport (3 atoms, 12 bands, 184 irreducible k-points): 21 s on 4 vCPUs (Intel Xeon).", "BoltzTraP2, band interpolation and search for valleys (3 atoms, 12 bands, 184 irreducible k-points): 6 s on 4 vCPUs (Intel Xeon).", "Together these used 14 vCPU-minutes."]}}